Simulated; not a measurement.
{"formula": "ScMnPt2", "space_group": "Pmmm", "property": "plasma frequency and Fermi velocity", "method": {"name": "r²SCAN", "program": "The DFT code and BoltzTraP2 26.3.1", "known_error": "In our tests on 28 metals, its plasma frequencies missed the measured ones by 13% in the median and were mostly too high, most of all in the magnets Fe and FeSn, at 1.7 and 2.6 times the measured."}, "notes": ["BoltzTraP2 interpolated the bands from 660 irreducible k-points. The sums over the Fermi surface are at 300 K, without spin–orbit coupling. The plasma frequency is Drude's, unscreened. All electrons are taken to have one mean free path λ, which isn't calculated. Correlations that make electrons heavier are left out.", "These are the figures of the magnetic order that is given, and can change much with that order.", "The remaining notes are on the crystal's structure and ground state.", "r²SCAN can give a metal moments that are too large, or that the real one lacks, and can choose the wrong order."], "caution": "The crystal's structure or ground state is in some doubt; see the notes after the results.", "values": {"plasma_frequency_eV": 5.31, "rms_fermi_velocity_1e5_m_per_s": 7.18, "resistivity_times_mean_free_path_1e-16_ohm_m2": 13.3, "lowest_plasma_frequency_eV": 3.17, "highest_plasma_frequency_eV": 6.18, "resistivity_times_mean_free_path_along_best_axis_1e-16_ohm_m2": 9.98, "resistivity_times_mean_free_path_along_worst_axis_1e-16_ohm_m2": 36.0}, "structure": {"cell": {"a": 3.211, "b": 3.455, "c": 5.87}, "sites": [["Sc", "1a", 0, 0, 0], ["Mn", "1c", 0, 0, 0.5], ["Pt", "2t", 0.5, 0.5, 0.2594]], "relaxed_in": "r²SCAN", "starting_structure": "a calculated one from the Alexandria database"}, "ground_state": {"method": "r²SCAN", "program": "dft", "energy_above_hull_meV_per_atom": 26, "magnetic_order": "antiferromagnetic"}, "notes_on_the_results": {"notes": ["The plasma frequency is 6.18 eV along a, 6.02 along b and 3.17 along c, with a root mean square of 5.31. On their own k-mesh, these sums have 0.34 states per eV and atom at the Fermi level.", "The resistivity times λ is 9.98 × 10⁻¹⁶ Ω m² along a, 10.3 along b and 36.0 along c, with a harmonic mean of 13.3.", "The remaining notes are on the crystal's structure and ground state.", "The crystal's relaxation began in space group P4/mmm with 4 atoms in the primitive cell, and didn't keep that symmetry.", "The crystal lies 26 meV per atom above another structure of this formula, one from OQMD in space group P4/mmm.", "Against the structure on which the magnetic orders were first compared, the lowest one's relaxation strains the crystal by up to 3.8%."]}, "run_times": {"this_property": ["r²SCAN single point with band energies, 6 runs (8 atoms, 1,568 k-points, spin-polarised): from 19 s (bands at 112 k-points) to 67 s (bands at 320 k-points) on 16 vCPUs, summing to 3.7 min.", "BoltzTraP2, band interpolation and Boltzmann transport, 3 runs (8 atoms, 14 bands): from 18 s (272 irreducible k-points) to 30 s (660 irreducible k-points) on 4 vCPUs (Intel Xeon), summing to 71 s.", "Together these used 64 vCPU-minutes."]}}